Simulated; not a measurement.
{"material": "amorphous Ge₃₄Sb₃₄Te₃₂", "nominal_atomic_percent": {"Ge": 34.0, "Sb": 34.0, "Te": 32.0}, "how_its_cells_were_made": "A learned potential (a NEP) cooled 6 melts of about 100 atoms (starting temperature 1200 K) at 0.7 K/ps, under 0.3 GPa, and another, PET-MAD, annealed them. VASP, in r²SCAN+rVV10 without spin, then relaxed each glass's atoms and volume at 0 K. The melts were cooled under a load, which was chosen to bring six trial glasses near their measured densities. So fast a quench leaves more disorder than a real glass has, and the composition may really crystallise or unmix.", "cell": "Number 4 of 6. One cell's values scatter about the glass's.", "atoms_in_the_cell": {"Ge": 34, "Sb": 34, "Te": 32}, "structure": {"method": "A learned potential's quench, last relaxed in r²SCAN+rVV10 by our DFT code.", "cubic_cell_side_angstrom": 14.523, "positions_angstrom": {"Ge": [[4.14, 4.76, 6.19], [12.55, 7.2, 6.94], [10.34, 7.76, 5.72], [1.7, 1.33, 12.02], [12.7, 2.61, 11.7], [7.38, 1.33, 1.88], [7.66, 7.53, 11.56], [11.97, 0.76, 6.54], [12.14, 9.52, 2.51], [9.32, 9.97, 6.22], [5.13, 4.39, 3.87], [2.49, 12.59, 13.64], [12.06, 11.84, 3.37], [1.85, 11.95, 7.86], [8.87, 3.96, 11.16], [11.93, 11.74, 11.37], [9.35, 3.44, 3.87], [11.98, 12.96, 7.32], [5.23, 7.04, 12.07], [10.62, 11.97, 5.48], [9.62, 6.08, 12.23], [5.62, 10.98, 7.1], [13.92, 13.03, 10.73], [0.47, 3.3, 6.82], [13.73, 3.22, 4.71], [14.13, 4.61, 11.06], [14.32, 13.36, 8.24], [10.69, 12.56, 9.39], [3.1, 7.09, 1.91], [1.42, 11.96, 11.54], [0.73, 6.42, 9.68], [0.21, 5.74, 7.28], [2.88, 12.91, 9.85], [10.72, 2.58, 10.19]], "Sb": [[4.33, 9.39, 11.0], [7.86, 8.61, 0.72], [5.44, 7.99, 5.04], [4.89, 8.53, 8.21], [6.67, 13.4, 0.91], [2.62, 1.04, 9.54], [4.5, 4.45, 11.37], [2.26, 0.51, 2.42], [13.8, 1.55, 8.42], [5.29, 1.06, 10.58], [13.54, 6.05, 1.77], [7.59, 7.5, 8.9], [12.95, 0.83, 4.05], [1.11, 9.67, 14.33], [1.39, 9.3, 11.08], [8.77, 2.4, 13.31], [1.14, 12.51, 1.46], [3.62, 11.25, 2.23], [7.03, 10.41, 4.85], [2.99, 9.5, 4.37], [3.62, 4.39, 1.68], [11.61, 3.84, 8.02], [10.58, 11.79, 13.94], [3.96, 10.35, 14.02], [3.55, 12.07, 5.81], [13.82, 0.37, 12.65], [0.94, 4.12, 2.86], [1.41, 9.35, 8.15], [9.25, 0.35, 9.61], [13.11, 9.7, 7.92], [7.11, 13.01, 8.1], [12.42, 6.2, 12.59], [7.06, 6.22, 3.32], [0.94, 14.32, 4.95]], "Te": [[5.63, 0.9, 7.68], [5.16, 13.39, 3.32], [6.4, 2.09, 4.21], [12.33, 13.29, 1.15], [11.07, 6.38, 9.02], [6.34, 2.95, 0.05], [6.97, 4.64, 9.34], [1.7, 3.9, 12.69], [0.16, 1.98, 1.14], [12.0, 3.8, 13.99], [14.21, 8.25, 3.44], [3.68, 0.43, 13.55], [8.58, 13.62, 5.49], [14.36, 11.65, 4.64], [1.29, 6.88, 14.41], [3.17, 5.49, 9.13], [12.55, 9.26, 10.67], [10.1, 8.07, 3.16], [9.19, 6.03, 0.27], [9.09, 10.5, 8.82], [8.43, 14.27, 12.25], [8.37, 5.95, 5.85], [2.05, 6.35, 5.46], [9.97, 1.48, 2.14], [2.74, 2.46, 5.88], [5.28, 7.13, 0.2], [11.96, 9.33, 14.44], [8.01, 9.85, 12.72], [8.62, 11.62, 1.84], [11.81, 4.83, 4.12], [9.73, 2.21, 6.47], [5.36, 12.62, 10.75]]}}, "density": {"method": "The volume that VASP's r²SCAN+rVV10 gave after the learned potential's quench.", "known_error": "It was about 4% under the measured density in 32 chalcogenide glasses and films.", "g_per_cm3": 5.8}, "thermal_conductivity": {"method": "Calculated by the harmonic theory of Allen and Feldman, in r²SCAN+rVV10 without spin, by our plane-wave PAW DFT code. That relaxed the cell's atoms again at its volume, to 0.003 eV/Å, and found its force constants by perturbation theory, at 300 eV and Γ. They were interpolated to 4×4×4 wavevectors. The long-ranged forces of the Born charges are left out in this cell, where the filled and empty levels at that k-point, which may be a defect's, lie within 0.5 eV, and the levels there are smeared by 0.05 eV. A mode's diffusivity sums its couplings to the others by the heat flux, and we gave that sum's delta function a Gaussian's standard deviation of 0.33 meV, which is four spacings of the lower half of the modes. The modes have Bose–Einstein statistics, and the structure is frozen at every temperature. Anharmonicity, the long free paths of sound waves, any electrons' heat and a film's interfaces are left out.", "known_error": "It usually reads low, and it failed its check on changes. For about 35 chalcogenide glasses and films at room temperature, it gave a median of about 0.75 of the measured value, and 0.6 to 1.15 for eight in ten. Most bulk selenides read about 0.7, as did Ge₂Sb₂Te₅, the best-measured film, while one laboratory's films and two Te-rich glasses mostly read high. It followed the changes among bulk Ge–Ga–Se glasses, but among like tellurides it did worse than assuming none. Other temperatures are unchecked, and many such glasses soften or crystallise below 600 K.", "at_300_k_w_per_m_k": 0.165, "along_x_y_and_z_at_300_k_w_per_m_k": [0.166, 0.181, 0.148], "by_temperature_w_per_m_k": {"100 K": 0.153, "150 K": 0.16, "200 K": 0.163, "250 K": 0.164, "300 K": 0.165, "400 K": 0.165, "500 K": 0.166, "600 K": 0.166}}, "run_times": ["r²SCAN+rVV10 relaxation, perturbation theory and Allen–Feldman sums in our DFT code (100 atoms): 994 s on 16 vCPUs (AMD EPYC)."]}